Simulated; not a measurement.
{"formula": "Sc16O15", "space_group": "R-3m", "property": "surface energy and work function", "of": {"face": "(1 0 -1 1)", "terminations": ["3 O, with 4 Sc at 0.67 Å beneath it as cut", "4 Sc, with 4 O at 0.69 Å, 4 Sc at 1.35 Å, 4 O at 2.02 Å, 4 Sc at 2.69 Å and 4 O at 3.34 Å beneath it as cut"]}, "method": {"name": "r²SCAN on a slab", "program": "dft", "known_error": "In our r²SCAN tests, work functions were 0.2 eV too low on average and up to 0.7 (37 faces of 16 crystals), and five elements' mean surface energies within 21% of measurement; compounds' are untested."}, "notes": ["The surface stress is rough: in our test on one face of a metal, it went from 0.8 to 1.9 N/m with the mesh and the thickness.", "The cut breaks 27.4 Sc–Sc (3.09 to 3.19 Å) and 25.9 Sc–O (2.21 to 2.25 Å) bonds per nm², for the two new faces together.", "The slab's two sides differ, so its energy and stress are their means, and any pair of numbers is in the order of the terminations.", "The slab is bare and stoichiometric. A learned potential (PET-OMat) chose its cut and starting positions, from which r²SCAN relaxed it, with its middle held. A reconstruction may have been missed, and no other thickness was tried."], "caution": "Some of these results are doubtful; see the notes after them.", "values": {"mean_surface_energy_J_per_m2": 1.3, "work_function_eV": [2.72, 3.23], "mean_tensile_surface_stress_averaged_over_directions_N_per_m": 1.0, "outer_atoms_move_out_from_slab_middle_A": [{"O": -0.25}, {"Sc": -0.08}]}, "structure": {"cell": {"a": 6.297, "c": 30.786}, "sites": [["Sc", "6c", 0, 0, 0.1256], ["Sc", "6c", 0, 0, 0.3765], ["Sc", "18h", 0.1659, 0.8341, 0.2091], ["Sc", "18h", 0.167, 0.833, 0.9581], ["O", "3a", 0, 0, 0], ["O", "6c", 0, 0, 0.2506], ["O", "9d", 0.5, 0, 0.5], ["O", "9e", 0.5, 0, 0], ["O", "18h", 0.1632, 0.8368, 0.0827]], "relaxed_in": "r²SCAN", "starting_structure": "a calculated one from the Materials Project", "slab": {"atoms": 62, "thickness_A": 10.7, "surface_cell": {"a": 6.3, "b": 10.89, "gamma": 106.8}}}, "ground_state": {"method": "r²SCAN", "program": "dft", "energy_above_hull_meV_per_atom": 86, "magnetic_order": "none"}, "notes_on_the_results": {"notes": ["Those differ slightly, which adds to the error of any difference between the runs, and can by itself fail a check.", "Another cut of this face gives 1.31 J/m², as the mean of its two sides."]}, "run_times": {"this_property": ["The learned potential PET-OMat, first guess at the structure, which DFT may not use (31 atoms): 11 s on 4 vCPUs (AMD EPYC).", "The learned potential PET-OMat, screening and relaxations of candidate slabs, 4 runs: from 49 s (at most 112 atoms, 1 face) to 2.4 min (at most 200 atoms, 7 faces) on 16 vCPUs, summing to 6.5 min.", "r²SCAN relaxation in a fixed cell (93 atoms, 18 k-points, cell with vacuum, 8 steps): 65 s on one H100 GPU.", "r²SCAN single point (93 atoms, 45 k-points, cell with vacuum): 20 s on one H100 GPU.", "r²SCAN single point, 8 runs: from 41 s (31 atoms, 81 k-points, cell with vacuum) to 5.1 min (62 atoms, 45 k-points, cell with vacuum) on 16 vCPUs (Intel Xeon), summing to 19 min.", "r²SCAN single point (31 atoms, 585 k-points): 6.2 min on 4 vCPUs (Intel Xeon 6975P-C).", "r²SCAN relaxation in a fixed cell, 5 runs (cell with vacuum): from 27 s (31 atoms, 36 k-points, 6 steps) to 6.0 min (62 atoms, 24 k-points, 8 steps) on 16 vCPUs, summing to 16 min.", "Together these used 12 vCPU-hours and 85 s of an H100.", "These runs were for 6 cuts of its faces together."]}}